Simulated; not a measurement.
{"material": "amorphous Al₀.₇Sc₀.₃O₁.₅ on 4H-SiC", "family": "amorphous insulators on GaN and silicon carbide", "design": {"channel": "4H-SiC", "host": "Al", "guest": "Sc", "share": 0.3, "nitrogen": 0}, "what": "one periodic stack of amorphous Al₀.₇Sc₀.₃O₁.₅ and 4H-SiC(0001), with two interfaces", "formula": "Al31Sc13C120H24O78Si120", "method": "Quenched from the melt with the learned potential PET-MAD, and partly relaxed in r²SCAN with the channel's inner planes held. The barriers use this stack's line-up, HSE06 edges for the channel, and dielectric-dependent PBE0 edges for the vibrating glass. The channel is two mirrored halves, whose backs are capped with hydrogen and face each other across a gap.", "check_against_measurements": {"summary": "Barriers for holes were compared with 18 photoemission values from three groups, mostly of simple oxides on GaN. A change of insulator within one group's values was 0.63 eV off, against 1.03 eV for predicting no change, but among the metal oxides alone it was hardly better than predicting no change. Barriers for electrons failed the same check (1.6 eV off, no better than no change), and oxynitrides, the interface's own dipole and the other properties are unchecked.", "properties": {"barrier for holes": {"bar": "missed, with an error in a change of 0.63 eV, where 0.5 was allowed and predicting no change gives 1.03", "least_change_taken_as_resolved": "0.65 eV"}}, "failed": {"barrier for electrons": "an error in a change of 1.63 eV, against a bar of 0.50 and 1.60 for predicting no change"}}, "known_limit": "Against 12 measured cases on GaN and SiC, ten of this method's conduction edges were within about 0.8 eV, as often high as low. MgO's was about 3 eV too low, and that of an oxide of Al and Ti 1.5 eV too high. So a change in the barrier for electrons between insulators was no better than predicting none.", "caveats": ["By our own rule, a cell is partly crystallised if its cations' strongest Bragg peak is over half a perfect crystal's. Glassy ones have 0.15 to 0.4 of it, and some lie between.", "The hybrid's gaps of these glasses can miss those of real films by about 2 eV either way. Silica's is 9.9 eV against a measured 8.9 (Afanas'ev and Stesmans, 2000), and MgO's barriers on GaN are 2.3 eV for holes and 0.1 for electrons, against a measured 1.2 and 2.8 (Supardan and colleagues, 2019)."], "against_photoemission": "This very pair wasn't compared. In the check's Al₂O₃ on 4H-SiC, the insulator's conduction edge over the channel's valence edge is 0.82 eV below one group's measured value, and the barrier for holes is 0.71 eV above one group's measured value. This design may miss by another amount.", "quench_ps": 13.8, "partly_crystallised": false, "strongest_bragg_peak_of_the_cations": 0.369, "barriers_ev": {"electrons": 1.116, "holes": 2.526}, "r2scan_gap_at_one_k_point_ev": 2.758, "largest_force_left_ev_angstrom": 0.041, "structure_from_learned_potential": {"lattice_angstrom": [[9.228, 5.328, 0.0], [-9.228, 5.328, 0.0], [0.0, 0.0, 44.9]], "sites_fractional": [["Si", 0.003, 0.5056, 0.6098], ["Si", 0.1647, 0.838, 0.611], ["Si", 0.0018, 0.0085, 0.6116], ["Si", 0.1663, 0.3376, 0.6101], ["Si", 0.3319, 0.6714, 0.6096], ["Si", 0.3353, 0.1812, 0.6128], ["Si", 0.504, 0.5054, 0.6102], ["Si", 0.6645, 0.8377, 0.6086], ["Si", 0.5001, 0.0069, 0.6105], ["Si", 0.6745, 0.3412, 0.6123], ["Si", 0.8391, 0.6756, 0.61], ["Si", 0.8375, 0.1723, 0.6111], ["C", 0.1673, 0.6713, 0.5959], ["C", 0.333, 0.0085, 0.5982], ["C", 0.1673, 0.1729, 0.5964], ["C", 0.3349, 0.5039, 0.597], ["C", 0.4985, 0.8375, 0.5957], ["C", 0.5065, 0.3401, 0.5973], ["C", 0.6694, 0.6721, 0.5963], ["C", 0.8327, 0.0042, 0.5969], ["C", 0.6701, 0.1724, 0.5973], ["C", 0.8375, 0.5076, 0.5967], ["C", 0.0011, 0.8416, 0.5963], ["C", 0.0015, 0.3381, 0.596], ["Si", 0.1665, 0.6673, 0.5541], ["Si", 0.3329, 0.002, 0.5553], ["Si", 0.1668, 0.1674, 0.5546], ["Si", 0.3333, 0.5002, 0.5544], ["Si", 0.4994, 0.834, 0.5539], ["Si", 0.5013, 0.334, 0.5549], ["Si", 0.6672, 0.6673, 0.5541], ["Si", 0.8333, 0.0009, 0.5544], ["Si", 0.6674, 0.1679, 0.5548], ["Si", 0.8338, 0.5011, 0.5545], ["Si", 0.0002, 0.8351, 0.5544], ["Si", 0.0001, 0.3338, 0.5541], ["C", 0.1667, 0.5, 0.5404], ["C", 0.3333, 0.8333, 0.5404], ["C", 0.1667, 1.0, 0.5404], ["C", 0.3333, 0.3333, 0.5404], ["C", 0.5, 0.6667, 0.5404], ["C", 0.5, 0.1667, 0.5404], ["C", 0.6667, 0.5, 0.5404], ["C", 0.8333, 0.8333, 0.5404], ["C", 0.6667, 1.0, 0.5404], ["C", 0.8333, 0.3333, 0.5404], ["C", 0.0, 0.6667, 0.5404], ["C", 0.0, 0.1667, 0.5404], ["Si", 0.1667, 0.5, 0.4982], ["Si", 0.3333, 0.8333, 0.4982], ["Si", 0.1667, 1.0, 0.4982], ["Si", 0.3333, 0.3333, 0.4982], ["Si", 0.5, 0.6667, 0.4982], ["Si", 0.5, 0.1667, 0.4982], ["Si", 0.6667, 0.5, 0.4982], ["Si", 0.8333, 0.8333, 0.4982], ["Si", 0.6667, 1.0, 0.4982], ["Si", 0.8333, 0.3333, 0.4982], ["Si", 0.0, 0.6667, 0.4982], ["Si", 0.0, 0.1667, 0.4982], ["C", 0.1667, 0.6667, 0.4841], ["C", 0.3333, 0.0, 0.4841], ["C", 0.1667, 0.1667, 0.4841], ["C", 0.3333, 0.5, 0.4841], ["C", 0.5, 0.8333, 0.4841], ["C", 0.5, 0.3333, 0.4841], ["C", 0.6667, 0.6667, 0.4841], ["C", 0.8333, 0.0, 0.4841], ["C", 0.6667, 0.1667, 0.4841], ["C", 0.8333, 0.5, 0.4841], ["C", 0.0, 0.8333, 0.4841], ["C", 0.0, 0.3333, 0.4841], ["Si", 0.1667, 0.6667, 0.4421], ["Si", 0.3333, 0.0, 0.4421], ["Si", 0.1667, 0.1667, 0.4421], ["Si", 0.3333, 0.5, 0.4421], ["Si", 0.5, 0.8333, 0.4421], ["Si", 0.5, 0.3333, 0.4421], ["Si", 0.6667, 0.6667, 0.4421], ["Si", 0.8333, 0.0, 0.4421], ["Si", 0.6667, 0.1667, 0.4421], ["Si", 0.8333, 0.5, 0.4421], ["Si", 0.0, 0.8333, 0.4421], ["Si", 0.0, 0.3333, 0.4421], ["C", 1.0, 0.5, 0.4282], ["C", 0.1667, 0.8333, 0.4282], ["C", 0.0, 0.0, 0.4282], ["C", 0.1667, 0.3333, 0.4282], ["C", 0.3333, 0.6667, 0.4282], ["C", 0.3333, 0.1667, 0.4282], ["C", 0.5, 0.5, 0.4282], ["C", 0.6667, 0.8333, 0.4282], ["C", 0.5, 1.0, 0.4282], ["C", 0.6667, 0.3333, 0.4282], ["C", 0.8333, 0.6667, 0.4282], ["C", 0.8333, 0.1667, 0.4282], ["Si", 1.0, 0.5, 0.386], ["Si", 0.1667, 0.8333, 0.386], ["Si", 0.0, 0.0, 0.386], ["Si", 0.1667, 0.3333, 0.386], ["Si", 0.3333, 0.6667, 0.386], ["Si", 0.3333, 0.1667, 0.386], ["Si", 0.5, 0.5, 0.386], ["Si", 0.6667, 0.8333, 0.386], ["Si", 0.5, 1.0, 0.386], ["Si", 0.6667, 0.3333, 0.386], ["Si", 0.8333, 0.6667, 0.386], ["Si", 0.8333, 0.1667, 0.386], ["C", 0.1667, 0.6667, 0.372], ["C", 0.3333, 0.0, 0.372], ["C", 0.1667, 0.1667, 0.372], ["C", 0.3333, 0.5, 0.372], ["C", 0.5, 0.8333, 0.372], ["C", 0.5, 0.3333, 0.372], ["C", 0.6667, 0.6667, 0.372], ["C", 0.8333, 0.0, 0.372], ["C", 0.6667, 0.1667, 0.372], ["C", 0.8333, 0.5, 0.372], ["C", 0.0, 0.8333, 0.372], ["C", 0.0, 0.3333, 0.372], ["H", 0.1667, 0.6667, 0.3481], ["H", 0.3333, 0.0, 0.3481], ["H", 0.1667, 0.1667, 0.3481], ["H", 0.3333, 0.5, 0.3481], ["H", 0.5, 0.8333, 0.3481], ["H", 0.5, 0.3333, 0.3481], ["H", 0.6667, 0.6667, 0.3481], ["H", 0.8333, 0.0, 0.3481], ["H", 0.6667, 0.1667, 0.3481], ["H", 0.8333, 0.5, 0.3481], ["H", 0.0, 0.8333, 0.3481], ["H", 0.0, 0.3333, 0.3481], ["Si", 0.9996, 0.4966, 0.9989], ["Si", 0.1711, 0.8339, 0.0003], ["Si", 0.9959, 0.9937, 0.9985], ["Si", 0.1654, 0.3327, 0.0005], ["Si", 0.3343, 0.6627, 0.9998], ["Si", 0.3351, 0.1659, 0.0011], ["Si", 0.496, 0.4998, 0.0012], ["Si", 0.6701, 0.8356, 0.9995], ["Si", 0.494, 0.9937, 0.0006], ["Si", 0.6636, 0.3354, 0.0006], ["Si", 0.8314, 0.6626, 0.9998], ["Si", 0.8262, 0.1678, 0.9989], ["C", 0.1675, 0.6645, 0.0131], ["C", 0.3334, 0.9986, 0.0154], ["C", 0.1642, 0.1632, 0.0128], ["C", 0.3312, 0.4977, 0.0149], ["C", 0.5009, 0.8311, 0.0137], ["C", 0.4998, 0.3359, 0.0148], ["C", 0.6667, 0.6673, 0.0135], ["C", 0.8332, 0.0029, 0.0129], ["C", 0.6606, 0.1655, 0.0132], ["C", 0.8326, 0.4981, 0.0138], ["C", 0.9995, 0.8295, 0.0132], ["C", 0.9962, 0.329, 0.0138], ["Si", 0.1668, 0.6661, 0.0556], ["Si", 0.3332, 0.9996, 0.0567], ["Si", 0.1656, 0.1656, 0.0556], ["Si", 0.333, 0.4998, 0.0566], ["Si", 0.5002, 0.8328, 0.056], ["Si", 0.5002, 0.334, 0.0565], ["Si", 0.6668, 0.6671, 0.056], ["Si", 0.8337, 0.001, 0.0556], ["Si", 0.6657, 0.1668, 0.056], ["Si", 0.8335, 0.4998, 0.056], ["Si", 0.9999, 0.8325, 0.0557], ["Si", 0.9989, 0.3322, 0.0558], ["C", 0.1667, 0.5, 0.07], ["C", 0.3333, 0.8333, 0.07], ["C", 0.1667, 1.0, 0.07], ["C", 0.3333, 0.3333, 0.07], ["C", 0.5, 0.6667, 0.07], ["C", 0.5, 0.1667, 0.07], ["C", 0.6667, 0.5, 0.07], ["C", 0.8333, 0.8333, 0.07], ["C", 0.6667, 1.0, 0.07], ["C", 0.8333, 0.3333, 0.07], ["C", 0.0, 0.6667, 0.07], ["C", 0.0, 0.1667, 0.07], ["Si", 0.1667, 0.5, 0.1122], ["Si", 0.3333, 0.8333, 0.1122], ["Si", 0.1667, 1.0, 0.1122], ["Si", 0.3333, 0.3333, 0.1122], ["Si", 0.5, 0.6667, 0.1122], ["Si", 0.5, 0.1667, 0.1122], ["Si", 0.6667, 0.5, 0.1122], ["Si", 0.8333, 0.8333, 0.1122], ["Si", 0.6667, 1.0, 0.1122], ["Si", 0.8333, 0.3333, 0.1122], ["Si", 0.0, 0.6667, 0.1122], ["Si", 0.0, 0.1667, 0.1122], ["C", 0.1667, 0.6667, 0.1262], ["C", 0.3333, 0.0, 0.1262], ["C", 0.1667, 0.1667, 0.1262], ["C", 0.3333, 0.5, 0.1262], ["C", 0.5, 0.8333, 0.1262], ["C", 0.5, 0.3333, 0.1262], ["C", 0.6667, 0.6667, 0.1262], ["C", 0.8333, 0.0, 0.1262], ["C", 0.6667, 0.1667, 0.1262], ["C", 0.8333, 0.5, 0.1262], ["C", 0.0, 0.8333, 0.1262], ["C", 0.0, 0.3333, 0.1262], ["Si", 0.1667, 0.6667, 0.1682], ["Si", 0.3333, 0.0, 0.1682], ["Si", 0.1667, 0.1667, 0.1682], ["Si", 0.3333, 0.5, 0.1682], ["Si", 0.5, 0.8333, 0.1682], ["Si", 0.5, 0.3333, 0.1682], ["Si", 0.6667, 0.6667, 0.1682], ["Si", 0.8333, 0.0, 0.1682], ["Si", 0.6667, 0.1667, 0.1682], ["Si", 0.8333, 0.5, 0.1682], ["Si", 0.0, 0.8333, 0.1682], ["Si", 0.0, 0.3333, 0.1682], ["C", 1.0, 0.5, 0.1821], ["C", 0.1667, 0.8333, 0.1821], ["C", 0.0, 0.0, 0.1821], ["C", 0.1667, 0.3333, 0.1821], ["C", 0.3333, 0.6667, 0.1821], ["C", 0.3333, 0.1667, 0.1821], ["C", 0.5, 0.5, 0.1821], ["C", 0.6667, 0.8333, 0.1821], ["C", 0.5, 1.0, 0.1821], ["C", 0.6667, 0.3333, 0.1821], ["C", 0.8333, 0.6667, 0.1821], ["C", 0.8333, 0.1667, 0.1821], ["Si", 1.0, 0.5, 0.2243], ["Si", 0.1667, 0.8333, 0.2243], ["Si", 0.0, 0.0, 0.2243], ["Si", 0.1667, 0.3333, 0.2243], ["Si", 0.3333, 0.6667, 0.2243], ["Si", 0.3333, 0.1667, 0.2243], ["Si", 0.5, 0.5, 0.2243], ["Si", 0.6667, 0.8333, 0.2243], ["Si", 0.5, 1.0, 0.2243], ["Si", 0.6667, 0.3333, 0.2243], ["Si", 0.8333, 0.6667, 0.2243], ["Si", 0.8333, 0.1667, 0.2243], ["C", 0.1667, 0.6667, 0.2384], ["C", 0.3333, 0.0, 0.2384], ["C", 0.1667, 0.1667, 0.2384], ["C", 0.3333, 0.5, 0.2384], ["C", 0.5, 0.8333, 0.2384], ["C", 0.5, 0.3333, 0.2384], ["C", 0.6667, 0.6667, 0.2384], ["C", 0.8333, 0.0, 0.2384], ["C", 0.6667, 0.1667, 0.2384], ["C", 0.8333, 0.5, 0.2384], ["C", 0.0, 0.8333, 0.2384], ["C", 0.0, 0.3333, 0.2384], ["H", 0.1667, 0.6667, 0.2622], ["H", 0.3333, 0.0, 0.2622], ["H", 0.1667, 0.1667, 0.2622], ["H", 0.3333, 0.5, 0.2622], ["H", 0.5, 0.8333, 0.2622], ["H", 0.5, 0.3333, 0.2622], ["H", 0.6667, 0.6667, 0.2622], ["H", 0.8333, 0.0, 0.2622], ["H", 0.6667, 0.1667, 0.2622], ["H", 0.8333, 0.5, 0.2622], ["H", 0.0, 0.8333, 0.2622], ["H", 0.0, 0.3333, 0.2622], ["O", 0.1398, 0.6611, 0.6924], ["O", 0.9722, 0.9626, 0.9629], ["O", 0.9978, 0.0276, 0.6471], ["O", 0.331, 0.6785, 0.6468], ["Sc", 0.0222, 0.5598, 0.7281], ["O", 0.8693, 0.0908, 0.8519], ["Al", 0.8587, 0.7318, 0.7221], ["Al", 0.0137, 0.1667, 0.6708], ["O", 0.7216, 0.2435, 0.6997], ["O", 0.8627, 0.8189, 0.9127], ["O", 0.5183, 0.1203, 0.9184], ["O", 0.8629, 0.1909, 0.648], ["O", 0.6178, 0.5186, 0.9082], ["O", 0.3192, 0.8962, 0.7381], ["Al", 0.1601, 0.1428, 0.9122], ["O", 0.8215, 0.334, 0.9119], ["Al", 0.6748, 0.6787, 0.6617], ["Sc", 0.5313, 0.0563, 0.7195], ["O", 0.3381, 0.2229, 0.6474], ["O", 0.5338, 0.8834, 0.6986], ["O", 0.0079, 0.7374, 0.7508], ["O", 0.8763, 0.8931, 0.7418], ["O", 0.8685, 0.3788, 0.7482], ["Al", 0.1781, 0.3887, 0.7636], ["Sc", 0.6482, 0.3875, 0.7114], ["O", 0.1336, 0.0939, 0.8737], ["O", 0.9322, 0.3161, 0.8081], ["Al", 0.8587, 0.3992, 0.7865], ["Al", 0.3709, 0.8472, 0.8412], ["Sc", 0.6935, 0.8935, 0.7263], ["O", 0.744, 0.6246, 0.805], ["O", 0.023, 0.2321, 0.7494], ["O", 0.0006, 0.6482, 0.908], ["Al", 0.4895, 0.8376, 0.662], ["O", 0.8925, 0.0875, 0.7031], ["O", 0.659, 0.3468, 0.9622], ["Al", 0.1688, 0.5267, 0.6741], ["O", 0.996, 0.4815, 0.9635], ["O", 0.6415, 0.8174, 0.6462], ["Al", 0.0183, 0.715, 0.6741], ["Sc", 0.5369, 0.1203, 0.8735], ["O", 0.4804, 0.9788, 0.9635], ["O", 0.486, 0.4185, 0.8096], ["O", 0.1779, 0.0681, 0.7413], ["O", 0.1935, 0.8531, 0.9641], ["O", 0.4764, 0.2055, 0.7305], ["O", 0.9957, 0.3756, 0.6952], ["Al", 0.2835, 0.1256, 0.851], ["O", 0.6559, 0.5363, 0.7439], ["O", 0.177, 0.3539, 0.9643], ["O", 0.6822, 0.8495, 0.9624], ["O", 0.2667, 0.6791, 0.8598], ["Sc", 0.5203, 0.8241, 0.9363], ["O", 0.0004, 0.9166, 0.8224], ["Al", 0.4452, 0.4072, 0.8891], ["O", 0.2079, 0.1999, 0.8252], ["Sc", 0.4686, 0.5586, 0.723], ["Sc", 0.0227, 0.7982, 0.9335], ["O", 0.1752, 0.4701, 0.9128], ["O", 0.9954, 0.4314, 0.8612], ["O", 0.5142, 0.5216, 0.6472], ["Al", 0.2964, 0.5696, 0.8842], ["O", 0.3561, 0.1663, 0.9658], ["O", 0.1397, 0.8178, 0.646], ["O", 0.798, 0.5531, 0.8667], ["Al", 0.6215, 0.4872, 0.7812], ["O", 0.6828, 0.3633, 0.7933], ["Sc", 0.0017, 0.3355, 0.9353], ["O", 0.0322, 0.8487, 0.7004], ["O", 0.6955, 0.7664, 0.8637], ["O", 0.7043, 0.3492, 0.6482], ["O", 0.4949, 0.4991, 0.9638], ["O", 0.6901, 0.7105, 0.7001], ["O", 0.3121, 0.7708, 0.8058], ["O", 0.8145, 0.6446, 0.9628], ["O", 0.345, 0.0005, 0.8492], ["O", 0.4381, 0.6399, 0.9116], ["Al", 0.3243, 0.2373, 0.7252], ["O", 0.7059, 0.2593, 0.8507], ["Al", 0.8428, 0.3304, 0.6678], ["Sc", 0.3472, 0.7523, 0.7626], ["O", 0.0041, 0.4977, 0.647], ["Al", 0.3208, 0.488, 0.94], ["Al", 0.1545, 0.8963, 0.7318], ["O", 0.9955, 0.1381, 0.9216], ["Al", 0.7613, 0.6813, 0.886], ["O", 0.3296, 0.3797, 0.7492], ["Al", 0.9071, 0.4926, 0.8872], ["Al", 0.0209, 0.0807, 0.7298], ["Al", 0.6498, 0.5052, 0.9466], ["Al", 0.8651, 0.2295, 0.7258], ["O", 0.8594, 0.5762, 0.7013], ["O", 0.3169, 0.5128, 0.6907], ["O", 0.5483, 0.9406, 0.8582], ["Al", 0.3278, 0.3581, 0.6707], ["O", 0.5014, 0.9915, 0.6464], ["O", 0.3161, 0.3249, 0.9169], ["Sc", 0.1251, 0.5487, 0.8229], ["O", 0.9809, 0.58, 0.8017], ["O", 0.6998, 0.9559, 0.9098], ["O", 0.4576, 0.2754, 0.8654], ["Sc", 0.9427, 0.7533, 0.7959], ["Al", 0.704, 0.929, 0.87], ["Al", 0.8711, 0.2611, 0.844], ["O", 0.8346, 0.6838, 0.6474], ["O", 0.2262, 0.4487, 0.8023], ["Al", 0.6879, 0.2238, 0.9383], ["O", 0.2038, 0.0042, 0.9201], ["O", 0.4617, 0.3837, 0.6988], ["Al", 0.8487, 0.9595, 0.933], ["O", 0.6971, 0.0707, 0.7428], ["O", 0.3551, 0.6553, 0.9635], ["O", 0.3561, 0.4651, 0.8619], ["O", 0.5156, 0.7327, 0.7498], ["O", 0.1752, 0.2118, 0.6965], ["Al", 0.0227, 0.0662, 0.8412], ["Sc", 0.659, 0.4237, 0.8349], ["Al", 0.3241, 0.3909, 0.8238], ["O", 0.8026, 0.1763, 0.9616], ["O", 0.1849, 0.5537, 0.7521], ["O", 0.1632, 0.3442, 0.6479], ["Al", 0.347, 0.0268, 0.9443]]}, "structure_after_r2scan": {"lattice_angstrom": [[9.228, 5.328, 0.0], [-9.228, 5.328, 0.0], [0.0, 0.0, 44.9]], "sites_fractional": [["Si", 0.0017, 0.5029, 0.6096], ["Si", 0.1637, 0.8348, 0.611], ["Si", 0.001, 0.0056, 0.6113], ["Si", 0.1652, 0.3349, 0.6097], ["Si", 0.3307, 0.6682, 0.6094], ["Si", 0.3341, 0.1777, 0.6125], ["Si", 0.5025, 0.5022, 0.61], ["Si", 0.6641, 0.8347, 0.6086], ["Si", 0.4992, 0.0035, 0.6108], ["Si", 0.6729, 0.3379, 0.6123], ["Si", 0.838, 0.6725, 0.6098], ["Si", 0.8362, 0.1693, 0.6107], ["C", 0.1665, 0.6688, 0.5959], ["C", 0.3324, 0.0056, 0.5984], ["C", 0.1664, 0.1703, 0.5962], ["C", 0.3339, 0.5015, 0.5969], ["C", 0.498, 0.8349, 0.5958], ["C", 0.5055, 0.3373, 0.5972], ["C", 0.6685, 0.6695, 0.5962], ["C", 0.8318, 0.0015, 0.5968], ["C", 0.6685, 0.1693, 0.5974], ["C", 0.8361, 0.5047, 0.5966], ["C", 0.0006, 0.839, 0.5963], ["C", 0.0005, 0.3358, 0.5959], ["Si", 0.1664, 0.6669, 0.5541], ["Si", 0.3329, 0.0014, 0.5554], ["Si", 0.1666, 0.167, 0.5545], ["Si", 0.3331, 0.4996, 0.5544], ["Si", 0.4994, 0.8336, 0.554], ["Si", 0.5013, 0.3336, 0.5549], ["Si", 0.6672, 0.6669, 0.5541], ["Si", 0.833, 0.0004, 0.5544], ["Si", 0.6669, 0.1672, 0.5549], ["Si", 0.8337, 0.5007, 0.5545], ["Si", 0.0002, 0.8347, 0.5545], ["Si", 0.0, 0.3335, 0.5541], ["C", 0.1667, 0.5, 0.5404], ["C", 0.3333, 0.8333, 0.5404], ["C", 0.1667, 1.0, 0.5404], ["C", 0.3333, 0.3333, 0.5404], ["C", 0.5, 0.6667, 0.5404], ["C", 0.5, 0.1667, 0.5404], ["C", 0.6667, 0.5, 0.5404], ["C", 0.8333, 0.8333, 0.5404], ["C", 0.6667, 1.0, 0.5404], ["C", 0.8333, 0.3333, 0.5404], ["C", 0.0, 0.6667, 0.5404], ["C", 0.0, 0.1667, 0.5404], ["Si", 0.1667, 0.5, 0.4982], ["Si", 0.3333, 0.8333, 0.4982], ["Si", 0.1667, 1.0, 0.4982], ["Si", 0.3333, 0.3333, 0.4982], ["Si", 0.5, 0.6667, 0.4982], ["Si", 0.5, 0.1667, 0.4982], ["Si", 0.6667, 0.5, 0.4982], ["Si", 0.8333, 0.8333, 0.4982], ["Si", 0.6667, 1.0, 0.4982], ["Si", 0.8333, 0.3333, 0.4982], ["Si", 0.0, 0.6667, 0.4982], ["Si", 0.0, 0.1667, 0.4982], ["C", 0.1667, 0.6667, 0.4841], ["C", 0.3333, 0.0, 0.4841], ["C", 0.1667, 0.1667, 0.4841], ["C", 0.3333, 0.5, 0.4841], ["C", 0.5, 0.8333, 0.4841], ["C", 0.5, 0.3333, 0.4841], ["C", 0.6667, 0.6667, 0.4841], ["C", 0.8333, 0.0, 0.4841], ["C", 0.6667, 0.1667, 0.4841], ["C", 0.8333, 0.5, 0.4841], ["C", 0.0, 0.8333, 0.4841], ["C", 0.0, 0.3333, 0.4841], ["Si", 0.1667, 0.6667, 0.4421], ["Si", 0.3333, 0.0, 0.4421], ["Si", 0.1667, 0.1667, 0.4421], ["Si", 0.3333, 0.5, 0.4421], ["Si", 0.5, 0.8333, 0.4421], ["Si", 0.5, 0.3333, 0.4421], ["Si", 0.6667, 0.6667, 0.4421], ["Si", 0.8333, 0.0, 0.4421], ["Si", 0.6667, 0.1667, 0.4421], ["Si", 0.8333, 0.5, 0.4421], ["Si", 0.0, 0.8333, 0.4421], ["Si", 0.0, 0.3333, 0.4421], ["C", 1.0, 0.5, 0.4282], ["C", 0.1667, 0.8333, 0.4282], ["C", 0.0, 0.0, 0.4282], ["C", 0.1667, 0.3333, 0.4282], ["C", 0.3333, 0.6667, 0.4282], ["C", 0.3333, 0.1667, 0.4282], ["C", 0.5, 0.5, 0.4282], ["C", 0.6667, 0.8333, 0.4282], ["C", 0.5, 1.0, 0.4282], ["C", 0.6667, 0.3333, 0.4282], ["C", 0.8333, 0.6667, 0.4282], ["C", 0.8333, 0.1667, 0.4282], ["Si", 1.0, 0.5, 0.386], ["Si", 0.1667, 0.8333, 0.386], ["Si", 0.0, 0.0, 0.386], ["Si", 0.1667, 0.3333, 0.386], ["Si", 0.3333, 0.6667, 0.386], ["Si", 0.3333, 0.1667, 0.386], ["Si", 0.5, 0.5, 0.386], ["Si", 0.6667, 0.8333, 0.386], ["Si", 0.5, 1.0, 0.386], ["Si", 0.6667, 0.3333, 0.386], ["Si", 0.8333, 0.6667, 0.386], ["Si", 0.8333, 0.1667, 0.386], ["C", 0.1667, 0.6667, 0.372], ["C", 0.3333, 0.0, 0.372], ["C", 0.1667, 0.1667, 0.372], ["C", 0.3333, 0.5, 0.372], ["C", 0.5, 0.8333, 0.372], ["C", 0.5, 0.3333, 0.372], ["C", 0.6667, 0.6667, 0.372], ["C", 0.8333, 0.0, 0.372], ["C", 0.6667, 0.1667, 0.372], ["C", 0.8333, 0.5, 0.372], ["C", 0.0, 0.8333, 0.372], ["C", 0.0, 0.3333, 0.372], ["H", 0.1667, 0.6667, 0.3481], ["H", 0.3333, 0.0, 0.3481], ["H", 0.1667, 0.1667, 0.3481], ["H", 0.3333, 0.5, 0.3481], ["H", 0.5, 0.8333, 0.3481], ["H", 0.5, 0.3333, 0.3481], ["H", 0.6667, 0.6667, 0.3481], ["H", 0.8333, 0.0, 0.3481], ["H", 0.6667, 0.1667, 0.3481], ["H", 0.8333, 0.5, 0.3481], ["H", 0.0, 0.8333, 0.3481], ["H", 0.0, 0.3333, 0.3481], ["Si", 0.9997, 0.4947, 0.9986], ["Si", 0.1706, 0.832, 0.0004], ["Si", 0.9959, 0.9916, 0.9985], ["Si", 0.1658, 0.3307, 0.0004], ["Si", 0.3341, 0.661, 0.9997], ["Si", 0.3352, 0.1642, 0.0008], ["Si", 0.4959, 0.4976, 0.0011], ["Si", 0.67, 0.8335, 0.9996], ["Si", 0.4938, 0.9915, 0.0006], ["Si", 0.6638, 0.3329, 0.0005], ["Si", 0.831, 0.6605, 0.9997], ["Si", 0.8265, 0.1656, 0.9989], ["C", 0.1673, 0.663, 0.013], ["C", 0.3331, 0.9971, 0.0154], ["C", 0.1644, 0.1616, 0.0127], ["C", 0.3314, 0.4962, 0.0149], ["C", 0.5009, 0.8293, 0.0136], ["C", 0.4998, 0.3338, 0.0146], ["C", 0.6662, 0.6652, 0.0134], ["C", 0.8333, 0.0011, 0.0129], ["C", 0.6608, 0.1636, 0.0131], ["C", 0.8329, 0.4962, 0.0137], ["C", 0.9991, 0.8276, 0.0132], ["C", 0.9967, 0.3276, 0.0136], ["Si", 0.1667, 0.6658, 0.0555], ["Si", 0.3333, 0.9993, 0.0566], ["Si", 0.1656, 0.1653, 0.0555], ["Si", 0.333, 0.4994, 0.0564], ["Si", 0.5, 0.8324, 0.0559], ["Si", 0.5002, 0.3337, 0.0564], ["Si", 0.6666, 0.6666, 0.0559], ["Si", 0.8337, 0.0009, 0.0555], ["Si", 0.6655, 0.1663, 0.0559], ["Si", 0.8335, 0.4994, 0.0559], ["Si", 0.9998, 0.832, 0.0556], ["Si", 0.9991, 0.3318, 0.0557], ["C", 0.1667, 0.5, 0.07], ["C", 0.3333, 0.8333, 0.07], ["C", 0.1667, 1.0, 0.07], ["C", 0.3333, 0.3333, 0.07], ["C", 0.5, 0.6667, 0.07], ["C", 0.5, 0.1667, 0.07], ["C", 0.6667, 0.5, 0.07], ["C", 0.8333, 0.8333, 0.07], ["C", 0.6667, 1.0, 0.07], ["C", 0.8333, 0.3333, 0.07], ["C", 0.0, 0.6667, 0.07], ["C", 0.0, 0.1667, 0.07], ["Si", 0.1667, 0.5, 0.1122], ["Si", 0.3333, 0.8333, 0.1122], ["Si", 0.1667, 1.0, 0.1122], ["Si", 0.3333, 0.3333, 0.1122], ["Si", 0.5, 0.6667, 0.1122], ["Si", 0.5, 0.1667, 0.1122], ["Si", 0.6667, 0.5, 0.1122], ["Si", 0.8333, 0.8333, 0.1122], ["Si", 0.6667, 1.0, 0.1122], ["Si", 0.8333, 0.3333, 0.1122], ["Si", 0.0, 0.6667, 0.1122], ["Si", 0.0, 0.1667, 0.1122], ["C", 0.1667, 0.6667, 0.1262], ["C", 0.3333, 0.0, 0.1262], ["C", 0.1667, 0.1667, 0.1262], ["C", 0.3333, 0.5, 0.1262], ["C", 0.5, 0.8333, 0.1262], ["C", 0.5, 0.3333, 0.1262], ["C", 0.6667, 0.6667, 0.1262], ["C", 0.8333, 0.0, 0.1262], ["C", 0.6667, 0.1667, 0.1262], ["C", 0.8333, 0.5, 0.1262], ["C", 0.0, 0.8333, 0.1262], ["C", 0.0, 0.3333, 0.1262], ["Si", 0.1667, 0.6667, 0.1682], ["Si", 0.3333, 0.0, 0.1682], ["Si", 0.1667, 0.1667, 0.1682], ["Si", 0.3333, 0.5, 0.1682], ["Si", 0.5, 0.8333, 0.1682], ["Si", 0.5, 0.3333, 0.1682], ["Si", 0.6667, 0.6667, 0.1682], ["Si", 0.8333, 0.0, 0.1682], ["Si", 0.6667, 0.1667, 0.1682], ["Si", 0.8333, 0.5, 0.1682], ["Si", 0.0, 0.8333, 0.1682], ["Si", 0.0, 0.3333, 0.1682], ["C", 1.0, 0.5, 0.1821], ["C", 0.1667, 0.8333, 0.1821], ["C", 0.0, 0.0, 0.1821], ["C", 0.1667, 0.3333, 0.1821], ["C", 0.3333, 0.6667, 0.1821], ["C", 0.3333, 0.1667, 0.1821], ["C", 0.5, 0.5, 0.1821], ["C", 0.6667, 0.8333, 0.1821], ["C", 0.5, 1.0, 0.1821], ["C", 0.6667, 0.3333, 0.1821], ["C", 0.8333, 0.6667, 0.1821], ["C", 0.8333, 0.1667, 0.1821], ["Si", 1.0, 0.5, 0.2243], ["Si", 0.1667, 0.8333, 0.2243], ["Si", 0.0, 0.0, 0.2243], ["Si", 0.1667, 0.3333, 0.2243], ["Si", 0.3333, 0.6667, 0.2243], ["Si", 0.3333, 0.1667, 0.2243], ["Si", 0.5, 0.5, 0.2243], ["Si", 0.6667, 0.8333, 0.2243], ["Si", 0.5, 1.0, 0.2243], ["Si", 0.6667, 0.3333, 0.2243], ["Si", 0.8333, 0.6667, 0.2243], ["Si", 0.8333, 0.1667, 0.2243], ["C", 0.1667, 0.6667, 0.2384], ["C", 0.3333, 0.0, 0.2384], ["C", 0.1667, 0.1667, 0.2384], ["C", 0.3333, 0.5, 0.2384], ["C", 0.5, 0.8333, 0.2384], ["C", 0.5, 0.3333, 0.2384], ["C", 0.6667, 0.6667, 0.2384], ["C", 0.8333, 0.0, 0.2384], ["C", 0.6667, 0.1667, 0.2384], ["C", 0.8333, 0.5, 0.2384], ["C", 0.0, 0.8333, 0.2384], ["C", 0.0, 0.3333, 0.2384], ["H", 0.1667, 0.6667, 0.2622], ["H", 0.3333, 0.0, 0.2622], ["H", 0.1667, 0.1667, 0.2622], ["H", 0.3333, 0.5, 0.2622], ["H", 0.5, 0.8333, 0.2622], ["H", 0.5, 0.3333, 0.2622], ["H", 0.6667, 0.6667, 0.2622], ["H", 0.8333, 0.0, 0.2622], ["H", 0.6667, 0.1667, 0.2622], ["H", 0.8333, 0.5, 0.2622], ["H", 0.0, 0.8333, 0.2622], ["H", 0.0, 0.3333, 0.2622], ["O", 0.1396, 0.6527, 0.6923], ["O", 0.9717, 0.9583, 0.9629], ["O", 0.9969, 0.0234, 0.6468], ["O", 0.3293, 0.6726, 0.6466], ["Sc", 0.0206, 0.5474, 0.7275], ["O", 0.8681, 0.0793, 0.8518], ["Al", 0.8571, 0.721, 0.7214], ["Al", 0.0106, 0.161, 0.6704], ["O", 0.7199, 0.2343, 0.6994], ["O", 0.8621, 0.8114, 0.9127], ["O", 0.5199, 0.1144, 0.9184], ["O", 0.8615, 0.1868, 0.6477], ["O", 0.6181, 0.5095, 0.9081], ["O", 0.3158, 0.8836, 0.7378], ["Al", 0.1595, 0.1355, 0.9121], ["O", 0.8223, 0.3274, 0.9117], ["Al", 0.6731, 0.6722, 0.6615], ["Sc", 0.529, 0.0456, 0.7186], ["O", 0.3358, 0.2178, 0.647], ["O", 0.5312, 0.8722, 0.6984], ["O", 0.0044, 0.7248, 0.7503], ["O", 0.8745, 0.8831, 0.7407], ["O", 0.8684, 0.3668, 0.7479], ["Al", 0.1755, 0.3762, 0.7635], ["Sc", 0.6437, 0.3765, 0.71], ["O", 0.1312, 0.0822, 0.8738], ["O", 0.9323, 0.3031, 0.8078], ["Al", 0.8591, 0.3859, 0.7862], ["Al", 0.3697, 0.8357, 0.8412], ["Sc", 0.6906, 0.8822, 0.7265], ["O", 0.7445, 0.6112, 0.8043], ["O", 0.0201, 0.2199, 0.7489], ["O", 0.0002, 0.6417, 0.9075], ["Al", 0.4883, 0.8308, 0.6617], ["O", 0.8895, 0.079, 0.7025], ["O", 0.6594, 0.3428, 0.962], ["Al", 0.1692, 0.52, 0.6734], ["O", 0.9969, 0.479, 0.9632], ["O", 0.6403, 0.8116, 0.6462], ["Al", 0.0172, 0.7045, 0.6734], ["Sc", 0.537, 0.1095, 0.8735], ["O", 0.4787, 0.9738, 0.9635], ["O", 0.486, 0.4057, 0.8092], ["O", 0.1748, 0.0561, 0.7402], ["O", 0.1923, 0.8498, 0.9641], ["O", 0.4713, 0.1928, 0.7287], ["O", 0.9937, 0.3675, 0.6948], ["Al", 0.2812, 0.112, 0.8512], ["O", 0.6517, 0.5212, 0.7433], ["O", 0.1775, 0.3503, 0.9642], ["O", 0.6819, 0.8461, 0.9624], ["O", 0.2675, 0.6675, 0.8597], ["Sc", 0.5193, 0.8189, 0.9364], ["O", 0.0005, 0.9043, 0.8226], ["Al", 0.4457, 0.395, 0.8891], ["O", 0.2078, 0.1881, 0.8255], ["Sc", 0.4649, 0.547, 0.723], ["Sc", 0.0227, 0.7914, 0.9333], ["O", 0.1768, 0.4631, 0.9125], ["O", 0.9932, 0.4216, 0.8608], ["O", 0.5124, 0.5167, 0.647], ["Al", 0.2999, 0.5606, 0.8841], ["O", 0.3562, 0.1632, 0.9656], ["O", 0.1392, 0.8121, 0.646], ["O", 0.7971, 0.5433, 0.8664], ["Al", 0.6211, 0.4734, 0.7807], ["O", 0.6834, 0.3508, 0.7927], ["Sc", 0.0034, 0.3308, 0.9355], ["O", 0.0291, 0.8362, 0.7], ["O", 0.6959, 0.7563, 0.8633], ["O", 0.7024, 0.3442, 0.6482], ["O", 0.4948, 0.4956, 0.9635], ["O", 0.6879, 0.7, 0.7], ["O", 0.309, 0.7586, 0.8059], ["O", 0.8133, 0.6407, 0.9628], ["O", 0.3438, 0.988, 0.8496], ["O", 0.4404, 0.6342, 0.9118], ["Al", 0.3203, 0.2258, 0.7245], ["O", 0.7047, 0.247, 0.8501], ["Al", 0.8412, 0.3252, 0.6675], ["Sc", 0.345, 0.7413, 0.7626], ["O", 0.0023, 0.4948, 0.647], ["Al", 0.3225, 0.4831, 0.94], ["Al", 0.1514, 0.8837, 0.7313], ["O", 0.9953, 0.1317, 0.9214], ["Al", 0.762, 0.6727, 0.8859], ["O", 0.3261, 0.367, 0.7488], ["Al", 0.9077, 0.4848, 0.8868], ["Al", 0.0188, 0.0705, 0.7288], ["Al", 0.6499, 0.5004, 0.9466], ["Al", 0.8623, 0.2183, 0.7255], ["O", 0.8569, 0.5645, 0.7006], ["O", 0.3155, 0.5051, 0.6906], ["O", 0.547, 0.9286, 0.8582], ["Al", 0.3254, 0.3512, 0.6703], ["O", 0.5005, 0.9858, 0.6466], ["O", 0.3158, 0.3169, 0.9168], ["Sc", 0.1258, 0.5379, 0.8228], ["O", 0.9806, 0.5671, 0.8013], ["O", 0.6994, 0.9475, 0.9096], ["O", 0.4561, 0.2625, 0.8655], ["Sc", 0.9434, 0.7409, 0.7959], ["Al", 0.703, 0.9179, 0.8699], ["Al", 0.8707, 0.25, 0.8438], ["O", 0.8326, 0.6783, 0.6472], ["O", 0.2265, 0.4367, 0.8022], ["Al", 0.6891, 0.2199, 0.9383], ["O", 0.2054, 0.9979, 0.9197], ["O", 0.4581, 0.3747, 0.6982], ["Al", 0.8484, 0.953, 0.9329], ["O", 0.6939, 0.06, 0.7423], ["O", 0.3549, 0.6518, 0.9634], ["O", 0.3586, 0.4546, 0.8618], ["O", 0.5127, 0.7213, 0.7495], ["O", 0.1714, 0.2029, 0.696], ["Al", 0.0215, 0.0539, 0.8412], ["Sc", 0.66, 0.4121, 0.8343], ["Al", 0.3244, 0.3786, 0.8236], ["O", 0.8032, 0.1725, 0.9617], ["O", 0.1836, 0.542, 0.752], ["O", 0.1618, 0.3411, 0.6478], ["Al", 0.3467, 0.0228, 0.9445]]}, "definitions": "The barrier for holes is the channel's valence edge less the insulator's, and that for electrons is the insulator's conduction edge less the channel's. By our own rule, the glass's valence edge passes over one filled level for every 20 anions, which in oxides usually puts it 0.2 to 0.7 eV under the highest, and with nitrogen can put it further. Its conduction edge passes over up to as many empty levels that are spread over fewer than ten atoms.", "run_times": ["r²SCAN and HSE06 on the channel's crystal (8 atoms): 8 s on 16 vCPUs (Intel Xeon).", "melt, quench and vibrations of the glass with PET-MAD, 6 runs (115 atoms): 1,125 to 2,298 s each on 4 vCPUs (AMD EPYC, Intel Xeon).", "r²SCAN relaxation of the glass in the DFT code, 6 runs (115 atoms): 76 to 217 s each on 16 vCPUs (AMD EPYC, Intel Xeon).", "levels of the glass in the DFT code, once with HSE06 and twice with dielectric-dependent PBE0, 6 runs (115 atoms): 185 to 466 s each on 16 vCPUs (AMD EPYC, Intel Xeon).", "melt and quench of the insulator on the channel with PET-MAD, 10 runs (290 atoms): 690 to 1,707 s each on 16 vCPUs (AMD EPYC, Intel Xeon).", "r²SCAN relaxation of the stack in the DFT code, 10 runs (386 atoms): 160 to 316 s each on 16 vCPUs (AMD EPYC, Intel Xeon)."]}